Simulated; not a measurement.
{"formula": "BaRhIn4", "space_group": "Pmma", "property": "barrier to an atom's migration", "of": {"atom": "Ba", "mechanism": "vacancy", "path": "the easiest"}, "method": {"name": "r²SCAN in a supercell, on paths from nudged elastic bands in the learned potential PET-MAD", "program": "The DFT code, with UPET 0.3.1 and ASE 3.30 for the paths", "known_error": ""}, "notes": ["The barrier is the least energy, above the lowest form of one isolated vacancy, at which the hops that were found join into an endless path. The energy to make the vacancy, its binding to other defects, and zero-point motion are left out.", "The supercell has 48 atoms and repeats every 11.8 Å, with the crystal's lattice held. The vacancy is neutral, since the crystal is a metal.", "The potential's own figures, the neighbours at the saddle and the size corrections come from structures that the learned potential PET-MAD relaxed and DFT didn't. The potential was trained on r²SCAN.", "For the vacancy and the saddle, DFT's energy is that of a structure which the potential relaxed and DFT didn't, since DFT's forces on it were already small. Only hops between Ba's own sites were tried, though in an alloy a path through another element's may be lower.", "Each energy has its own size correction, for the strain between the defect and its periodic copies, which the potential finds in a cell of 288 atoms.", "The search follows a limited number of forms and hops, and can miss a lower path.", "Fixed settings of the search for hops, unless a run says otherwise: BFGS relaxes the defect's forms to 0.015 eV/Å or for 150 steps, whichever comes first. Each hop is first relaxed halfway along, in up to 5 of the roomiest ways past the atoms in between. Only hops that may bear on a barrier, and a few more, get a band, by one of those ways. Another way gets one only if its middle lies below that band's top, so a lower way can be missed. A band starts with 5 to 9 images between its ends, and has springs of 1 eV/Å² and the improved tangent. FIRE moves it to 0.3 eV/Å or for 25 steps, and then, with its top image climbing and looser limits for the others, to 0.04 eV/Å or for 80 steps. A band that passes a resting place is split there. A top image that hasn't settled is then moved on its own, by BFGS. A hop is given up if its ends relax to other places, if over 0.12 eV/Å is left on its top image, or if an atom jumps over 2.2 Å between images. In a larger cell BFGS relaxes each form and saddle to 0.01 eV/Å or for 110 steps, with a saddle kept from moving along its unstable mode, or along its band if none is found. It counts as lost there if its fastest atom's distance to one of its 4 nearest neighbours changes by over 0.3 Å. Any band still running 120 minutes into the search is stopped, and so is any relaxation at 180 minutes.", "Fixed settings of the denser bands in PET-MAD: up to 12 hops that still have no saddle, and may decide the easiest path or the barrier that was asked for, get such bands from two starts, and keep the lower. Those have 7 to 35 images between their ends, whatever number the run has set, and springs of 5 eV/Å². FIRE moves them whole for up to 250 steps, and only then do their top images climb, by BFGS. They are given up 220 minutes into the search, and in this potential the search's other two limits on time are 180 minutes longer than usual.", "Fixed settings of DFT's correction of a hop: it takes up to 10 quasi-Newton steps, which start from the potential's force constants and move no atom over 0.2 Å. They end once the next is predicted to change the energy by under 0.02 eV, or 0.06 after the last that is allowed, and that change is added. A saddle whose first forces reach 0.15 eV/Å (rms) is also tested by a step off it, if any step is left."], "structure": {"cell": {"a": 8.698, "b": 4.42, "c": 7.994}, "sites": [["Ba", "2e", 0.25, 0, 0.3955], ["Rh", "2e", 0.25, 0, 0.8215], ["In", "2a", 0, 0, 0], ["In", "2f", 0.25, 0.5, 0.0565], ["In", "4j", 0.0691, 0.5, 0.7083]], "relaxed_in": "r²SCAN", "starting_structure": "a calculated one, made by putting other elements into a structure from the Materials Project or the Crystallography Open Database and relaxing it with the learned potential PET-OMat"}, "values": {"barrier_eV": 1.79, "path_crosses_the_crystal": "along a", "hops_calculated_in_DFT": [{"between": "two Ba sites", "length_Å": 4.66, "direction": "in the ac plane", "saddle_above_the_lowest_form_eV": 1.79}, {"between": "two Ba sites", "length_Å": 4.42, "direction": "along b", "saddle_above_the_lowest_form_eV": 2.06}], "neighbours_of_the_moving_atom": {"at_the_limiting_saddle": "4 In at 3.15 Å and 2 Rh at 3.39 Å", "nearest_other_atom_there": "In at 3.93 Å", "nearest_In_there_had_they_not_moved": "2.83 Å", "nearest_In_when_it_is_on_its_lattice_site": "12 at 3.50 to 3.84 Å"}, "size_correction_in_the_barrier_eV": -0.08, "by_the_learned_potential_alone": {"barrier_eV": 1.86, "energies_along_the_limiting_hop_without_size_correction_eV": [0.0, 0.19, 0.66, 1.24, 1.75, 1.94, 1.78, 1.33, 0.71, 0.2, 0.0], "limiting_hop_bows_by_Å": 0.0}}, "ground_state": {"method": "r²SCAN", "program": "dft", "energy_above_hull_meV_per_atom": 17, "magnetic_order": "none"}, "notes_on_the_results": {"notes": ["On the potential's vacancy and saddle, r²SCAN found forces of 0.05 eV/Å (rms), for which the change from relaxing, under 0.02 eV, was only estimated.", "Of 7 candidate hops, the potential has a finished band for 2. The search dropped 2 of the 7 beforehand, for lying over about 5 eV halfway or for sliding to another resting place. Those with no finished band include one of 9.13 Å along ⟨011⟩, whose roughly relaxed middle lies at 3.06 eV.", "By the potential alone, on structures that it relaxed and with its size corrections, joining hops into one network in the ab plane takes 0.27 eV more than its own easiest path.", "No barrier is given for all three directions, since the search in the learned potential failed to reach the saddle of a hop that may decide the barrier, and a second search, in PET-OMat, gave no sound path either.", "In the supercell the potential has 1.94 eV for the saddle that limits its own easiest path, and on the same structures, with no atom moved, a second potential, PET-OMat, has 2.05 eV."]}, "run_times": {"this_property": ["The learned potential PET-MAD, relaxations and nudged elastic bands for a vacancy's hops, then single points of the smaller cell in PET-OMat (47 atoms, at least 2 paths, minima and saddles relaxed again with 287 atoms): 11 min on 16 vCPUs (AMD EPYC).", "The learned potential PET-MAD, finite-difference Hessian to precondition DFT's steps, 3 runs (47 atoms): 29 to 38 s each on 4 vCPUs (Intel Xeon), summing to 98 s.", "r²SCAN single point, 4 runs (47 atoms, 4×4×4 k-mesh): 49 to 78 s each on 16 vCPUs (AMD EPYC), summing to 4.3 min.", "Together these used 4.1 vCPU-hours."]}}